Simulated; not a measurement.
{"material": "amorphous Si₉₂O₈ at 2.261 g/cm³", "family": "covalent amorphous films", "design": {"base": "Si", "second": "O", "second_percent": 8, "third": null, "third_percent": 0, "fourth": null, "fourth_percent": 0, "packing": 96}, "nominal_atomic_percent": {"O": 8.0, "Si": 92.0}, "method": "One cell of this glass, which learned potentials quenched from the melt and DFT then relaxed. One cell's values scatter about the glass's. Springs hindered gas molecules from forming while it was hot, and where there is Si they also hinder any O from bonding to C or H. The density is an input. So fast a quench leaves far more dangling bonds than a real film has, and the composition may really crystallise or unmix. VASP then calculated the cells in r²SCAN+rVV10 at one k-point, without spin. A learned potential proposes how the ions follow a strain or a field, and directions in which it slides are pinned. That can leave one cell's modulus a fifth too high. The moduli are Voigt's averages, an upper bound. Neighbours are counted within 0.4 Å of the sum of their covalent radii but not across four-membered rings, and their means are over the atoms other than hydrogen. The mean bond length averages each kind of bond's median, and leaves out bonds to hydrogen. The formation energy is from the elements' crystals and molecules, with no correction. The electrons' responses are plain r²SCAN's. The spectrum is of independent electrons on a finer mesh, with the empty bands raised by HSE06's shift. The index is at 633 nm, from ε∞ in a finite field, with that spectrum's dispersion.", "check_against_measurements": {"summary": "Against measurements on deposited films, at their measured densities, this method's mean error, and its root-mean-square error in a change, were: Young's modulus 15% high and 31% (9 cases, and 4 with no value); index 31% high and 76% (10 cases, and 7 with no value); dielectric constant κ 4% low and 23% (13 cases, and 1 with no value). Over amorphous materials of all sorts, they were 1% high and 2% for 50 bond lengths, and 1% high and 13% for 53 coordination numbers. The index did no better than predicting no change. No formation energy or thermal conductivity was compared.", "properties": {"Young's modulus": {"bar": "missed, with an error in a change of 31%, against a bar of 22% and 143% for predicting no change", "least_change_taken_as_resolved": "37%"}, "dielectric constant κ": {"bar": "missed, with an error in a change of 23%, against a bar of 15% and 40% for predicting no change", "least_change_taken_as_resolved": "27%"}, "mean bond length": {"bar": "missed, with an error in a change of 2.7% among films, against a bar of 2% and 22% for predicting no change", "least_change_taken_as_resolved": "4%"}, "mean coordination number": {"bar": "missed, with an error in a change of 13% (15% among films), against a bar of 10% and 69% for predicting no change", "least_change_taken_as_resolved": "17%"}}, "failed": {"refractive index": "an error in a change of 76%, against a bar of 3.5% and 18% for predicting no change"}}, "atoms_in_the_cell": {"O": 8, "Si": 92}, "density_g_per_cm3": 2.261, "youngs_modulus_gpa": 107.826, "mean_coordination": 3.84, "mean_bond_length_angstrom": 2.309, "formation_energy_ev_per_atom": -0.061, "pressure_gpa": -0.792, "bulk_modulus_gpa": 67.62, "shear_modulus_gpa": 43.681, "failures": [], "structure_from_the_learned_potential": {"cubic_cell_side_angstrom": 12.582, "positions_angstrom": {"O": [[1.513, 4.55, 2.133], [11.48, 1.241, 3.831], [12.262, 3.778, 3.81], [0.722, 2.002, 2.114], [1.58, 5.505, 4.586], [12.206, 6.291, 2.975], [1.489, 2.092, 4.575], [12.29, 3.712, 0.447]], "Si": [[6.471, 5.095, 8.967], [7.096, 12.314, 9.606], [10.884, 6.529, 12.146], [2.689, 11.875, 5.835], [5.551, 6.959, 10.009], [5.675, 9.217, 7.015], [5.405, 3.14, 9.683], [0.6, 5.07, 3.382], [8.476, 0.764, 5.054], [3.514, 7.023, 0.505], [9.035, 7.538, 0.53], [11.122, 7.174, 3.898], [0.072, 7.608, 10.88], [10.485, 1.097, 9.009], [3.003, 6.101, 7.374], [7.62, 7.876, 4.257], [2.281, 0.743, 9.115], [3.517, 11.341, 9.561], [3.264, 9.764, 6.538], [11.641, 7.206, 8.67], [4.13, 6.269, 2.698], [4.871, 10.021, 3.681], [3.027, 2.705, 4.925], [5.99, 9.422, 1.75], [0.404, 10.414, 8.47], [0.268, 3.585, 7.674], [1.064, 0.988, 11.11], [6.196, 12.286, 11.899], [12.571, 9.994, 10.797], [6.397, 1.585, 5.888], [9.774, 2.331, 6.155], [6.296, 7.128, 2.487], [9.209, 3.211, 11.766], [8.251, 6.884, 6.307], [5.356, 5.979, 12.08], [12.016, 5.64, 6.975], [8.627, 4.38, 9.738], [4.802, 3.654, 11.985], [0.177, 2.221, 3.629], [8.746, 11.063, 5.25], [3.264, 7.299, 9.39], [7.696, 3.503, 1.047], [0.838, 11.621, 12.402], [10.313, 10.638, 11.066], [6.585, 3.814, 4.995], [4.362, 0.839, 0.454], [11.811, 1.555, 7.144], [3.21, 2.922, 9.015], [11.27, 1.789, 11.074], [3.979, 9.386, 0.559], [9.425, 8.254, 2.771], [7.584, 10.987, 0.808], [9.05, 4.03, 4.656], [11.111, 12.3, 12.564], [7.022, 8.773, 10.042], [5.466, 2.741, 1.499], [9.382, 10.279, 7.376], [2.595, 3.801, 7.026], [5.718, 10.528, 9.02], [9.534, 3.479, 2.444], [6.453, 5.481, 6.631], [12.0, 9.159, 4.857], [12.189, 3.858, 9.968], [3.343, 11.77, 3.545], [0.949, 12.485, 7.333], [10.24, 10.335, 3.542], [2.616, 2.517, 12.166], [11.438, 9.177, 7.251], [1.863, 4.158, 10.578], [9.899, 1.264, 3.168], [4.62, 3.984, 3.438], [1.111, 3.275, 1.157], [4.314, 0.787, 5.049], [9.348, 11.693, 9.226], [7.899, 8.579, 7.876], [6.708, 1.652, 8.332], [6.719, 9.909, 5.047], [8.457, 9.415, 11.853], [10.777, 4.383, 0.571], [10.515, 5.662, 10.014], [1.714, 8.675, 5.135], [2.52, 9.457, 8.684], [2.904, 11.515, 1.166], [7.33, 5.883, 0.798], [1.277, 6.53, 5.902], [3.774, 7.978, 4.24], [4.785, 7.102, 6.246], [2.096, 6.454, 11.234], [10.172, 5.87, 5.576], [9.695, 11.921, 1.828], [4.681, 10.613, 11.341], [8.852, 2.601, 8.276]]}}, "structure_relaxed_by_dft": {"cubic_cell_side_angstrom": 12.582, "positions_angstrom": {"O": [[1.513, 4.552, 2.124], [11.462, 1.248, 3.832], [12.27, 3.788, 3.811], [0.68, 2.013, 2.084], [1.594, 5.524, 4.576], [12.217, 6.301, 2.976], [1.501, 2.09, 4.53], [12.287, 3.746, 0.427]], "Si": [[6.442, 5.091, 8.965], [7.11, 12.316, 9.599], [10.873, 6.54, 12.128], [2.671, 11.878, 5.789], [5.548, 6.962, 10.022], [5.69, 9.193, 7.019], [5.387, 3.134, 9.697], [0.611, 5.076, 3.376], [8.461, 0.752, 5.073], [3.51, 6.957, 0.523], [9.037, 7.537, 0.533], [11.11, 7.151, 3.897], [0.07, 7.613, 10.877], [10.482, 1.105, 9.026], [3.002, 6.123, 7.371], [7.651, 7.852, 4.282], [2.285, 0.744, 9.105], [3.487, 11.338, 9.632], [3.272, 9.792, 6.545], [11.67, 7.218, 8.658], [4.155, 6.264, 2.727], [4.884, 9.994, 3.675], [3.026, 2.704, 4.914], [6.009, 9.397, 1.75], [0.415, 10.406, 8.449], [0.257, 3.593, 7.662], [1.082, 0.981, 11.129], [6.291, 12.314, 11.888], [12.558, 10.001, 10.769], [6.39, 1.581, 5.884], [9.761, 2.321, 6.175], [6.329, 7.11, 2.504], [9.198, 3.225, 11.762], [8.272, 6.855, 6.357], [5.367, 5.962, 12.09], [12.04, 5.659, 6.967], [8.591, 4.4, 9.738], [4.799, 3.63, 12.012], [0.165, 2.224, 3.611], [8.727, 11.046, 5.256], [3.261, 7.297, 9.403], [7.706, 3.496, 1.052], [0.834, 11.595, 12.385], [10.308, 10.632, 11.067], [6.587, 3.801, 4.991], [4.398, 0.843, 0.388], [11.813, 1.556, 7.147], [3.19, 2.937, 9.015], [11.281, 1.786, 11.084], [4.014, 9.316, 0.542], [9.429, 8.249, 2.769], [7.592, 11.002, 0.844], [9.052, 4.016, 4.661], [11.112, 12.292, 12.572], [7.003, 8.801, 10.074], [5.507, 2.715, 1.511], [9.373, 10.268, 7.383], [2.591, 3.812, 7.011], [5.697, 10.539, 9.019], [9.55, 3.498, 2.443], [6.448, 5.46, 6.628], [11.981, 9.144, 4.851], [12.142, 3.882, 9.937], [3.392, 11.785, 3.504], [0.956, 12.485, 7.317], [10.234, 10.329, 3.537], [2.611, 2.565, 12.144], [11.434, 9.169, 7.248], [1.8, 4.19, 10.557], [9.877, 1.281, 3.167], [4.63, 3.976, 3.431], [1.104, 3.285, 1.133], [4.323, 0.78, 5.042], [9.357, 11.687, 9.218], [7.88, 8.578, 7.902], [6.7, 1.666, 8.338], [6.72, 9.875, 5.046], [8.46, 9.424, 11.879], [10.771, 4.395, 0.555], [10.474, 5.703, 9.985], [1.704, 8.712, 5.16], [2.534, 9.452, 8.698], [2.92, 11.438, 1.12], [7.335, 5.869, 0.796], [1.284, 6.558, 5.887], [3.749, 7.977, 4.255], [4.798, 7.104, 6.255], [2.084, 6.453, 11.25], [10.176, 5.844, 5.584], [9.685, 11.925, 1.846], [4.67, 10.71, 11.436], [8.851, 2.602, 8.302]]}}, "run_times": ["melt and quenches on learned NEPs in LAMMPS, and an anneal on PET-MAD-S 1.6, 6 runs (100 atoms): 2,484 to 3,308 s each on 4 vCPUs (AMD EPYC).", "r²SCAN+rVV10 relaxation in VASP, 6 runs (100 atoms): 368 to 1,954 s each on 16 vCPUs (AMD EPYC).", "r²SCAN response to a field in VASP, with no result: 195 s on 16 vCPUs (AMD EPYC).", "r²SCAN+rVV10 elastic constants in VASP, 6 runs (100 atoms): 1,213 to 2,177 s each on 16 vCPUs (AMD EPYC, Intel Xeon).", "HSE06 levels in VASP, 4 runs (100 atoms): 141 to 361 s each on 16 vCPUs (AMD EPYC, Intel Xeon).", "r²SCAN optical spectrum in VASP, 4 runs (100 atoms): 528 to 1,384 s each on 16 vCPUs (AMD EPYC, Intel Xeon).", "r²SCAN response to a field in VASP, 3 runs (100 atoms): 1,619 to 2,551 s each on 16 vCPUs (AMD EPYC).", "r²SCAN+rVV10 force constants in VASP, 3 runs (100 atoms): 795 to 1,614 s each on 16 vCPUs (AMD EPYC, Intel Xeon)."]}